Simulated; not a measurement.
{"formula": "Sr2PdGa3Ge4", "space_group": "P-4m2", "property": "relaxed structure and formation energy", "method": {"name": "r²SCAN", "program": "dft", "known_error": "On alloys and other crystals with few anions or none in our tests, it missed measured formation enthalpies by 0.05 eV per atom and volumes by 1.5% on average. Its competing phases and elements may have used any of our builds. Put on one zero, their energies agreed within 0.13 meV per atom in nine of ten, but about one magnetic run in fifty ended in another state."}, "notes": ["A learned potential took the relaxation's first steps, and DFT finished it. No distortion of lower symmetry was looked for, except any that an order of spins or orbitals brings, so the crystal may be unstable against one.", "The hull is built from a list of measured and predicted phases of these elements, in the same method. Most of those were relaxed by a learned potential and then loosely by DFT, which in a few left the potential's cell as it was.", "In our tests the cohesive energies of 22 transition metals missed by 0.4 eV per atom on average, and a compound carries its elements' errors in proportion.", "The states at the Fermi level are averaged over about 0.1 eV.", "A label such as Ga1 counts that element's sites, in the structure's order.", "Our list of phases has no other structure of this formula, so none was compared."], "values": {"formation_energy_eV_per_atom": -0.439, "energy_above_hull_meV_per_atom": 82, "cohesive_energy_eV_per_atom": 3.61, "band_gap_eV": 0.0, "states_at_fermi_level_per_eV_per_atom": 0.29, "unenhanced_sommerfeld_coefficient_mJ_per_K2_per_mol_of_atoms": 0.69, "density_g_per_cm3": 6.18, "volume_Å3_per_atom": 21.01, "magnetic_order": "none", "dimensions_of_bonding": 3, "is_polar": false, "nearest_neighbours_Å": {"Ga–Ge": 2.52, "Pd–Ge": 2.61, "Sr–Pd": 3.39}, "neighbours": {"Sr": "2 Pd at 3.39 Å, 6 Ga (2 at 3.39 and 4 at 3.46 Å) and 8 Ge (4 at 3.42 and 4 at 3.46 Å) [1 more Ge at 3.83 Å]", "Pd": "4 Ge at 2.61 Å, 4 Ga at 3.20 Å and 4 Sr at 3.39 Å", "Ga1": "4 Ge at 2.61 Å, 4 Pd at 3.20 Å and 4 Sr at 3.39 Å", "Ga2": "5 Ge (1 at 2.52 and 4 at 2.61 Å) and 4 Sr at 3.46 Å", "Ge1 and Ge2": "4 Ga at 2.61 Å, 4 Ge at 3.20 Å and 4 Sr at 3.46 Å", "Ge3": "3 Ga (1 at 2.52 and 2 at 2.61 Å), 2 Pd at 2.61 Å and 4 Sr at 3.42 Å [1 more Sr at 3.83 Å]"}, "lowest_mixture_of_other_formulas": [{"formula": "Sr3Ga4Ge6", "space_group": "C2/m", "share_of_atoms": 0.722, "formation_energy_eV_per_atom": -0.468, "structure_is_by_analogy": true}, {"formula": "PdGa", "space_group": "P2_13", "share_of_atoms": 0.156, "formation_energy_eV_per_atom": -0.656, "structure_is_from": "the Materials Project"}, {"formula": "Sr2PdGe3", "space_group": "Fmmm", "share_of_atoms": 0.067, "formation_energy_eV_per_atom": -0.753, "structure_is_from": "Alexandria"}, {"formula": "SrPdGe3", "space_group": "I4mm", "share_of_atoms": 0.056, "formation_energy_eV_per_atom": -0.561, "structure_is_from": "the Materials Project"}], "energy_above_that_mixture_meV_per_atom": 82}, "structure": {"cell": {"a": 4.522, "c": 10.273}, "sites": [["Sr", "2g", 0, 0.5, 0.2455], ["Pd", "1a", 0, 0, 0], ["Ga", "1b", 0.5, 0.5, 0], ["Ga", "2g", 0, 0.5, 0.627], ["Ge", "1c", 0.5, 0.5, 0.5], ["Ge", "1d", 0, 0, 0.5], ["Ge", "2g", 0, 0.5, 0.8725]], "relaxed_in": "r²SCAN", "before_relaxation": {"source": "a calculated one from the Alexandria database", "space_group": "P-4m2", "cell": {"a": 4.581, "c": 10.366}, "sites": [["Sr", "2g", 0, 0.5, 0.243], ["Pd", "1a", 0, 0, 0], ["Ga", "1b", 0.5, 0.5, 0], ["Ga", "2g", 0, 0.5, 0.6308], ["Ge", "1c", 0.5, 0.5, 0.5], ["Ge", "1d", 0, 0, 0.5], ["Ge", "2g", 0, 0.5, 0.8765]]}}, "notes_on_the_results": {"notes": ["The formation energy is relative to fcc Sr (ferromagnetic in r²SCAN, unlike the real metal; the moments lower that metal by about 8 meV per Sr atom), fcc Pd (ferromagnetic in r²SCAN, unlike the real metal; the moments lower that metal by about 10 meV per Pd atom), α-Ga and diamond Ge.", "No moments survive from a start with parallel spins."]}, "run_times": {"relaxation_and_ground_state": ["The learned potential PET-MAD, first guess at the structure, which DFT may not use (10 atoms): 15 s on 4 vCPUs (AMD EPYC).", "r²SCAN single point, 4 runs (10 atoms): from 6 s (144 k-points, light settings) to 25 s (432 k-points) on 4 vCPUs (AMD EPYC), summing to 63 s.", "r²SCAN relaxation, 2 runs (10 atoms, 5 steps): 15 s (192 k-points) and 18 s (432 k-points) on 16 vCPUs (AMD EPYC).", "r²SCAN single point with band energies (10 atoms, 216 k-points, bands at 121 k-points): 13 s on 16 vCPUs (AMD EPYC).", "Together these used 17 vCPU-minutes."]}}